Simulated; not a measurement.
{"case": "Ge in place of Ga at the interface of ErAs(001) on GaAs(001), ending in As", "method": "The results below are calculated by density functional theory, and not measured. Each follows the name of its functional. The learned potential PET-MAD relaxed 74 starting structures. From its lowest and displacements of the best, r²SCAN in our DFT code (PAW, 500 eV, Gaussian smearing of 0.1 eV) relaxed 13 to 0.02 eV/Å on a shifted 3×3 k-mesh, and gave the listed sites' values on 5×5. The slab has a dipole correction. Its two ends are held, at the distance that PET-MAD's relaxation or else the clean cell gave, unless r²SCAN's stress across it was over 0.3 GPa and so reset that. HSE06, also in our DFT code, ran on the whole cell at r²SCAN's structures. Its value is its difference from r²SCAN on 2×2, added to r²SCAN's. Band edges are the bulk crystal's in the same functional, placed in the cell by the potential at its atoms. For the lower density, only each region's lowest site, and any undistorted rival of a distorted one, were relaxed again by r²SCAN in a wider cell, with spin where they had it and values on 3×3. The meshes leave a change of under about 0.03 eV between the densities unresolved. Er is trivalent, with its 4f shell in the core, and PET-MAD was given Y in its place. A site has spin only where a moment is given. Nothing has spin–orbit coupling.", "check_against_measurements": "Too few measurements were found to check this method on compounds: r²SCAN missed 5 measured shifts of the barrier, all but one by hydrogen at an unknown density, by 0.06 eV (root mean square), against 0.14 eV for guessing no change. At contacts on Si and Ge the same method failed its checks of both segregation energies and shifts. No measurement tested a segregation or partition energy at a contact on a compound, which site is lowest, the barriers themselves, or any value in HSE06 or at the lower density.", "numerical_checks": "In 24 cases at contacts, r²SCAN single points in VASP came within 0.08 eV of our DFT code's for one segregation energy each and any shift, and a finer k-mesh moved those by up to 0.04 eV. A longer search found no lower site for that energy but for a form of Se in Si that only a dense sheet can take. A slab thinner by a fifth moved four dopants' energies at one contact by up to 0.07 eV from the semiconductor's interior and 0.13 eV from the metal's.", "limits": "This is one ordered interface at 0 K, with one dopant atom in each cell. It has no steps, dislocations, vacancies, clusters or second phases, which can dominate a real sample, and nothing tests whether so much of the dopant would dissolve.", "interface": "Calculated figures here are r²SCAN's, unless another method is named. ErAs (rock salt, space group Fm-3m, with a = 5.74 Å before straining) is laid with its (001) face on GaAs(001), and its [1 0 0] direction along the semiconductor's [1 0 0]. The semiconductor has r²SCAN's own lattice, and the contact is strained to fit it, by −1.3% both along that direction and across it. That leaves it under a mean compression of 2.3 GPa, which a relaxed film lacks. That stress raises a dopant's energy inside the contact by about 0.07 eV for each 5 Å³ that it adds, and does the opposite for one that shrinks the crystal. The GaAs ends in a plane of 4 As, with 2 bonds between those atoms. The next plane has 4 Er and 4 As, and the one over it 4 Er and 4 As. The bonds from the semiconductor to the contact, up to 1.2 times the sum of the covalent radii, are 4 As–Er of 2.95 Å. The slab has 28 Å of the semiconductor under 14 Å of the contact. The contact's far face is held on the strained crystal's sites, and is bare. Hydrogen closes 6 of the 8 bonds of the semiconductor's far face, and lone pairs fill the rest. In r²SCAN the Fermi level lies in or close to the valence band, so carriers bend the bands, by 0.11 eV between a depth of 8 Å and where the barrier is read. The learned potential PET-MAD searched over where each crystal ends and how the two lie, and r²SCAN relaxed 4 of its lowest structures. The lowest of those was taken, with chemical potentials in the middle of their range, but one that ends in Ga ties with it, and may have a very different barrier. Short anneals with that potential then found no lower arrangement of the same atoms. Er has its 4f shell in the core, and in that search the learned potential treated it as yttrium. The search may have missed a lower structure, and kept only abrupt ones, so any mixing or further reaction of the two crystals is left out. The structure wasn't compared with a measured one.", "definitions": "The segregation energy is that of the cell with Ge on the lowest site found at the interface, less that with it on the lowest found in one side's interior, both in place of Ga. It is negative where the dopant prefers the interface, which reaches from about 6.0 Å under the boundary to 2.9 Å over it. The boundary is the height at which GaAs, below, meets ErAs. The energies in sites count from that lowest site at the interface. Every cell is neutral and has one dopant, so in an interior too the dopants form a sheet. Its carriers can pass to the other side, 1 to 2 nm away, so that reference isn't a bulk crystal's at a set Fermi level. The shift is the doped cell's barrier for electrons less the clean cell's, from the electrostatic potential at the deep atoms of each side, so that it includes any band bending in the first 1 to 2 nm. The barrier for holes changes by as much the other way. A barrier lies between the Fermi level and a band edge of bulk GaAs, and is negative where the Fermi level is in that band. Ge was also tried in place of Er, with DFT only where the potential put that near the lowest. Sites that replace different atoms are compared at the chemical potentials that the crystals GaAs and ErAs set. It wasn't tried in place of As or as an interstitial, where it may lie lower.", "warnings": ["HSE06 had a coarse k-mesh here, on which other contacts' shifts were up to about 0.1 eV off.", "Inside GaAs the dopant trades some charge with ErAs, which lowers that reference by an amount that depends on its depth and density.", "Some of these results are doubtful; see the notes after them."], "dopant_density_in_1e14_per_cm2": 1.56, "segregation_energy_eV": {"from the interior of GaAs": {"r2SCAN": -1.0, "HSE06": -1.09}}, "electron_barrier_shift_eV": {"r2SCAN": -0.47, "HSE06": -0.56}, "lowest_site_at_the_interface": {"relaxed_in": "r2SCAN", "place": "the second atomic layer of GaAs", "sort": "in place of Ga", "height_over_the_boundary_A": -2.8, "neighbours": "4 As at 2.44 to 2.54 Å", "replaces_atom": 74}, "barriers_eV": {"r2SCAN": {"clean": {"for electrons": 0.99, "for holes": -0.03}, "doped": {"for electrons": 0.52, "for holes": 0.44}}, "HSE06": {"clean": {"for electrons": 1.33, "for holes": 0.02}, "doped": {"for electrons": 0.77, "for holes": 0.58}}}, "at_a_lower_density_in_r2SCAN": {"dopant_density_in_1e14_per_cm2": 0.78, "segregation_energy_eV": {"from the interior of GaAs": -0.73}, "electron_barrier_shift_eV": -0.06, "neighbours_at_the_interface": "4 As at 2.43 to 2.52 Å"}, "sites": [{"relaxed_in": "r2SCAN", "place": "the interior of GaAs", "sort": "in place of Ga", "height_over_the_boundary_A": -14.1, "neighbours": "4 As at 2.48 to 2.50 Å", "replaces_atom": 39, "counts_as_the_interface": false, "energy_eV": {"r2SCAN": 1.0, "HSE06": 1.09}, "raises_the_upper_ends_levels_against_the_lowers_by_eV": {"r2SCAN": 1.37}}, {"relaxed_in": "r2SCAN", "place": "the sixth atomic layer of GaAs", "sort": "in place of Ga", "height_over_the_boundary_A": -8.5, "neighbours": "4 As at 2.46 to 2.49 Å", "replaces_atom": 43, "counts_as_the_interface": false, "energy_eV": {"r2SCAN": 0.64}, "raises_the_upper_ends_levels_against_the_lowers_by_eV": {"r2SCAN": 1.26}}, {"relaxed_in": "r2SCAN", "place": "the fourth atomic layer of GaAs", "sort": "in place of Ga", "height_over_the_boundary_A": -5.8, "neighbours": "4 As at 2.42 to 2.46 Å", "replaces_atom": 72, "counts_as_the_interface": true, "energy_eV": {"r2SCAN": 0.24, "HSE06": 0.23}, "electron_barrier_shift_eV": {"r2SCAN": -0.92, "HSE06": -1.04}}, {"relaxed_in": "r2SCAN", "place": "the fourth atomic layer of GaAs", "sort": "in place of Ga", "height_over_the_boundary_A": -5.5, "neighbours": "4 As at 2.50 Å", "replaces_atom": 77, "counts_as_the_interface": true, "energy_eV": {"r2SCAN": 0.49}, "electron_barrier_shift_eV": {"r2SCAN": -0.94}}, {"relaxed_in": "r2SCAN", "place": "the second atomic layer of GaAs", "sort": "in place of Ga", "height_over_the_boundary_A": -2.8, "neighbours": "4 As at 2.44 to 2.54 Å", "replaces_atom": 74, "counts_as_the_interface": true, "energy_eV": {"r2SCAN": 0.0, "HSE06": 0.0}, "electron_barrier_shift_eV": {"r2SCAN": -0.47, "HSE06": -0.56}}], "change_in_an_electrons_potential_energy": {"about": "In r²SCAN, with the dopant on that lowest site: the median over the other atoms in slices of 4 Å, against the deep atoms of GaAs.", "height_over_the_boundary_A": [-29, -25, -22, -18, -14, -10, -6, -2, 1, 6, 10, 14], "eV": [0.01, 0.01, 0.01, 0.0, -0.03, -0.07, -0.13, -0.12, 0.37, 0.45, 0.47, 0.48]}, "structures": {"about": "Cartesian positions in Å, both relaxed in r²SCAN. The doped one has the lowest site at the interface, and began from PET-MAD's relaxed structure. Atoms count from 1.", "cell": [[8.0141, 0.0, 0.0], [0.0, 8.0141, 0.0], [0.0, 0.0, 59.6253]], "boundary_z": 37.29, "held_atoms": [1, 2, 8, 9, 15, 16, 22, 23, 29, 30, 31, 32, 33, 34, 113, 114, 121, 122, 129, 130, 137, 138], "clean": ["As 4.004 6.075 7.397", "Ga 6.181 2.032 9.004", "As 6.007 4.030 10.416", "Ga 8.011 8.000 11.833", "As 8.011 2.010 13.235", "Ga 2.009 6.019 14.669", "As 2.000 0.008 16.087", "As 4.004 1.878 7.784", "Ga 5.834 6.039 9.004", "As 6.007 0.023 10.416", "Ga 8.011 4.034 11.834", "As 8.011 6.018 13.265", "Ga 1.991 2.012 14.669", "As 2.000 4.015 16.087", "As 8.010 5.882 7.784", "Ga 1.827 2.024 9.002", "As 2.000 4.023 10.414", "Ga 4.003 0.026 11.834", "As 4.003 2.010 13.265", "Ga 5.998 6.018 14.665", "As 6.007 0.007 16.082", "As 8.010 2.061 7.396", "Ga 2.174 6.031 9.002", "As 2.000 0.016 10.414", "Ga 4.003 3.993 11.833", "As 4.002 6.017 13.234", "Ga 6.016 2.011 14.665", "As 6.007 4.014 16.082", "H 4.010 4.567 7.264", "H 4.009 0.514 7.143", "H 4.001 2.666 6.505", "H 8.004 4.514 7.150", "H 0.000 6.662 6.500", "H 8.004 0.553 7.273", "Ga 4.006 4.012 17.502", "As 4.007 6.018 18.917", "Ga 6.008 2.011 20.344", "As 6.007 4.014 21.764", "Ga 0.007 0.006 23.172", "As 0.014 2.010 24.587", "Ga 2.000 6.017 26.042", "As 2.000 0.006 27.472", "Ga 4.054 4.013 28.843", "Ga 4.006 0.010 17.502", "As 4.007 2.011 18.921", "Ga 6.006 6.018 20.344", "As 6.007 0.007 21.764", "Ga 0.007 4.014 23.172", "As 0.014 6.017 24.588", "Ga 2.000 2.010 26.042", "As 2.000 4.013 27.472", "Ga 4.054 0.006 28.843", "Ga 8.008 4.017 17.502", "As 8.007 6.018 18.921", "Ga 1.999 2.011 20.329", "As 2.000 4.014 21.743", "Ga 3.993 0.007 23.172", "As 3.986 2.010 24.588", "Ga 6.007 6.017 25.972", "As 6.007 0.006 27.374", "Ga 7.960 4.013 28.844", "Ga 8.008 0.005 17.502", "As 8.007 2.011 18.917", "Ga 2.001 6.018 20.329", "As 2.000 0.007 21.742", "Ga 3.993 4.014 23.172", "As 3.986 6.017 24.587", "Ga 6.007 2.010 25.972", "As 6.007 4.013 27.374", "Ga 7.960 0.006 28.844", "As 7.930 6.017 30.259", "Ga 2.000 2.009 31.519", "As 1.999 4.013 32.863", "Ga 3.802 0.005 34.507", "As 3.252 2.009 35.857", "As 4.084 6.017 30.259", "Ga 6.007 2.009 31.838", "As 6.006 4.013 33.315", "Ga 0.196 0.005 34.507", "As 0.739 2.009 35.859", "Er 7.997 6.015 38.702", "As 5.990 0.005 38.683", "Er 5.990 4.012 41.566", "As 3.986 6.016 41.634", "Er 3.983 6.015 38.702", "As 1.983 0.004 38.810", "Er 1.983 4.012 41.625", "As 7.994 6.016 41.633", "As 7.930 2.010 30.259", "Ga 2.000 6.016 31.519", "As 1.999 0.006 32.863", "Ga 3.802 4.013 34.507", "As 3.252 6.016 35.857", "As 4.084 2.010 30.259", "Ga 6.007 6.016 31.838", "As 6.006 0.006 33.315", "Ga 0.196 4.012 34.507", "As 0.739 6.016 35.859", "Er 7.997 2.008 38.702", "As 5.990 4.012 38.683", "Er 5.990 0.006 41.566", "As 3.986 2.009 41.634", "Er 3.982 2.008 38.702", "As 1.983 4.012 38.810", "Er 1.983 0.005 41.625", "As 7.994 2.009 41.633", "Er 7.988 6.016 44.492", "As 5.989 0.005 44.500", "Er 5.988 4.013 47.381", "As 3.984 6.017 47.388", "Er 3.984 2.010 50.260", "As 1.980 4.013 50.283", "Er 1.979 0.007 53.125", "As 7.990 2.010 53.125", "Er 7.989 2.009 44.491", "As 5.989 4.012 44.500", "Er 5.989 0.006 47.381", "As 3.985 2.009 47.388", "Er 3.984 6.017 50.259", "As 1.980 0.006 50.283", "Er 1.979 4.014 53.125", "As 7.990 6.017 53.125", "Er 3.989 6.016 44.491", "As 1.982 0.005 44.519", "Er 1.981 4.013 47.390", "As 7.992 6.016 47.388", "Er 7.990 2.009 50.259", "As 5.987 4.013 50.280", "Er 5.986 0.007 53.125", "As 3.983 2.010 53.125", "Er 3.989 2.009 44.492", "As 1.982 4.012 44.519", "Er 1.981 0.006 47.390", "As 7.992 2.010 47.388", "Er 7.990 6.017 50.260", "As 5.987 0.006 50.280", "Er 5.986 4.014 53.125", "As 3.983 6.017 53.125"], "doped": ["As 4.004 6.075 7.355", "Ga 6.181 2.032 8.961", "As 5.999 4.029 10.373", "Ga 8.002 8.001 11.788", "As 7.996 2.010 13.189", "Ga 1.992 6.019 14.622", "As 1.977 0.008 16.039", "As 4.004 1.878 7.742", "Ga 5.834 6.039 8.962", "As 5.999 0.024 10.373", "Ga 8.002 4.034 11.789", "As 7.996 6.018 13.220", "Ga 1.974 2.012 14.622", "As 1.976 4.016 16.039", "As 8.010 5.882 7.742", "Ga 1.827 2.024 8.959", "As 1.992 4.024 10.371", "Ga 3.993 0.027 11.790", "As 3.987 2.011 13.220", "Ga 5.981 6.018 14.619", "As 5.984 0.008 16.034", "As 8.010 2.061 7.354", "Ga 2.174 6.031 8.960", "As 1.992 0.016 10.371", "Ga 3.993 3.993 11.788", "As 3.987 6.017 13.189", "Ga 5.999 2.012 14.619", "As 5.984 4.015 16.034", "H 4.010 4.567 7.222", "H 4.009 0.514 7.100", "H 4.001 2.666 6.463", "H 8.004 4.514 7.108", "H 0.000 6.662 6.458", "H 8.004 0.553 7.231", "Ga 3.981 4.013 17.453", "As 3.977 6.019 18.867", "Ga 5.975 2.011 20.294", "As 5.968 4.015 21.712", "Ga -0.032 0.008 23.117", "As -0.031 2.012 24.532", "Ga 1.951 6.017 25.987", "As 1.946 0.008 27.416", "Ga 4.000 4.015 28.777", "Ga 3.981 0.010 17.453", "As 3.977 2.011 18.871", "Ga 5.973 6.019 20.294", "As 5.968 0.008 21.714", "Ga -0.032 4.015 23.116", "As -0.031 6.018 24.533", "Ga 1.951 2.012 25.987", "As 1.943 4.015 27.420", "Ga 4.004 0.008 28.775", "Ga 7.983 4.018 17.454", "As 7.976 6.019 18.872", "Ga 1.967 2.011 20.278", "As 1.963 4.015 21.690", "Ga 3.953 0.008 23.122", "As 3.941 2.013 24.537", "Ga 5.963 6.016 25.915", "As 5.957 0.008 27.312", "Ga 7.907 4.015 28.802", "Ga 7.983 0.006 17.453", "As 7.976 2.011 18.868", "Ga 1.969 6.019 20.278", "As 1.963 0.008 21.692", "Ga 3.952 4.015 23.118", "As 3.941 6.016 24.537", "Ga 5.963 2.014 25.915", "As 5.961 4.015 27.323", "Ga 7.904 0.008 28.782", "As 7.873 6.031 30.212", "Ga 1.953 2.028 31.456", "As 1.932 4.015 32.805", "Ge 3.691 0.008 34.451", "As 3.188 2.019 35.839", "As 4.026 6.020 30.190", "Ga 5.934 2.036 31.774", "As 5.954 4.015 33.267", "Ga 0.125 0.008 34.528", "As 0.675 2.021 35.841", "Er 8.013 6.018 38.729", "As 6.004 0.007 38.661", "Er 6.000 4.014 41.569", "As 3.999 6.018 41.639", "Er 3.995 6.026 38.740", "As 1.994 0.007 38.803", "Er 1.992 4.014 41.605", "As 8.000 6.016 41.639", "As 7.873 1.999 30.212", "Ga 1.953 6.002 31.456", "As 1.894 0.008 32.803", "Ga 3.738 4.015 34.427", "As 3.188 6.011 35.839", "As 4.026 2.010 30.190", "Ga 5.933 5.993 31.773", "As 5.927 0.008 33.251", "Ga 0.150 4.015 34.470", "As 0.675 6.009 35.841", "Er 8.013 2.011 38.729", "As 6.000 4.014 38.661", "Er 6.000 0.007 41.571", "As 3.999 2.011 41.639", "Er 3.995 2.002 38.740", "As 2.011 4.014 38.770", "Er 1.991 0.007 41.615", "As 8.000 2.013 41.639", "Er 7.997 6.017 44.492", "As 5.995 0.007 44.501", "Er 5.991 4.014 47.379", "As 3.988 6.018 47.390", "Er 3.986 2.011 50.260", "As 1.982 4.014 50.283", "Er 1.979 0.007 53.125", "As 7.990 2.010 53.125", "Er 7.997 2.011 44.492", "As 5.994 4.014 44.501", "Er 5.991 0.007 47.380", "As 3.988 2.010 47.390", "Er 3.986 6.017 50.260", "As 1.981 0.007 50.284", "Er 1.979 4.014 53.125", "As 7.990 6.017 53.125", "Er 3.993 6.017 44.492", "As 1.987 0.007 44.521", "Er 1.984 4.014 47.386", "As 7.994 6.017 47.390", "Er 7.991 2.010 50.260", "As 5.988 4.014 50.281", "Er 5.986 0.007 53.125", "As 3.983 2.010 53.125", "Er 3.993 2.011 44.492", "As 1.989 4.014 44.516", "Er 1.984 0.007 47.388", "As 7.994 2.011 47.390", "Er 7.992 6.017 50.260", "As 5.989 0.007 50.281", "Er 5.986 4.014 53.125", "As 3.983 6.017 53.125"]}, "notes_on_the_results": {"warnings": ["In r²SCAN the Fermi level of the clean cell lies at or past a band edge of GaAs. Carriers then limit the shift, which depends on the method's gap and the slab's thickness.", "In HSE06 the Fermi level of the clean cell lies at or past a band edge of GaAs. Carriers then limit the shift, which depends on the method's gap and the slab's thickness.", "In r²SCAN a site about halfway to the interior of GaAs differs from the like site there by −0.36 eV, so that reference depends on its depth or its neighbours.", "In r²SCAN the segregation energy from GaAs changes by +0.27 eV at the lower density, so the main value isn't a lone dopant's."]}, "run_times": ["r²SCAN relaxation in our DFT code, 14 runs (138 atoms): 448 to 1,065 s each on 16 vCPUs (AMD EPYC).", "search of the dopant's sites with the learned potential PET-MAD (138 atoms): 161 s on 16 vCPUs (AMD EPYC).", "r²SCAN single point in our DFT code, 8 runs (138 to 276 atoms): 355 to 1,166 s each on 32 vCPUs (AMD EPYC).", "r²SCAN single point in our DFT code, 10 runs (138 atoms): 95 to 946 s each on 16 vCPUs (AMD EPYC, Intel Xeon).", "HSE06 single point in our DFT code, 4 runs (138 atoms): 4,982 to 8,641 s each on 60 vCPUs (Intel Xeon).", "r²SCAN relaxation in our DFT code, 3 runs (276 atoms): 535 to 887 s each on 32 vCPUs (AMD EPYC).", "r²SCAN band edges of a bulk crystal in our DFT code, 2 runs (2 atoms): 5 to 7 s each on 16 vCPUs (AMD EPYC).", "HSE06 band edges of a bulk crystal in our DFT code (2 atoms): 8 s on 16 vCPUs (AMD EPYC)."]}